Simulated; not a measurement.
{"formula": "AuGe4Te5", "space_group": "I4/mmm", "property": "optical response and colour of a metal", "method": {"name": "r²SCAN+rVV10", "program": "dft", "known_error": "In our tests on 21 metals, its reflectance near 633 nm missed the measured one by 4 percentage points in the median, but by 19 to 28 in copper, TiN and AuAl₂, and in an earlier test by 38 in VN."}, "notes": ["The spectrum is that of independent particles, without local fields or spin–orbit coupling. The free electrons' damping isn't calculated, but taken as 0.1 eV. The transitions between bands are smeared by 0.1 eV, and their lifetimes, which would smooth peaks and dips, are left out.", "A reflectance is a flat surface's at normal incidence, and the colour is that of its mirror reflection in daylight. They and ε are means over polarisations. The film is free-standing and has that mean ε, and the sunlight is AM1.5G. The sphere is far smaller than the wavelength, and a value for a range is a mean over photon energy.", "The lowest plasmon is taken as the first energy at which ε₁ rises through zero with an ε₂ under 2, or under 5 if that zero is sharp. The strongest peak of energy loss can lie far higher. Over 8 eV ε₁ often grazes zero, so the plasmon can be many eV wide, and another zero could have counted. Its energy hasn't been tested against measurement."], "structure": {"cell": {"a": 4.145, "c": 29.461}, "sites": [["Au", "2a", 0, 0, 0], ["Ge", "4e", 0, 0, 0.1982], ["Ge", "4e", 0, 0, 0.4], ["Te", "2b", 0, 0, 0.5], ["Te", "4e", 0, 0, 0.0989], ["Te", "4e", 0, 0, 0.3001]], "relaxed_in": "r²SCAN+rVV10", "starting_structure": "a calculated one from the Alexandria database"}, "values": {"unscreened_plasma_energy_of_free_electrons_eV": 4.08, "least_unscreened_plasma_energy_over_polarisations_eV": 3.51, "polarisation_of_plasmon_and_onset": "along c", "lowest_plasmon_eV": 16.9, "interband_onset_eV": null, "reflectance_percent": {"450 nm": 78, "550 nm": 78, "633 nm": 80, "650 nm": 80}, "permittivity_at_633_nm": {"ε1": -33, "ε2": 35}, "interband_ε2": {"0.5 eV": 67, "0.75 eV": 62, "1 eV": 71, "1.25 eV": 109, "1.5 eV": 91, "2 eV": 33, "3 eV": 11, "5 eV": 2.2}, "plasmonic_quality_−ε1/ε2_at_633_nm": 0.93, "colour_CIELAB": {"L*": 91, "a*": 1, "b*": 0, "C*": 1}, "sunlight_absorbed_by_an_opaque_piece_percent": 23, "daylight_through_a_10_nm_film_percent": 10, "width_of_hyperbolic_range_eV": 0.0, "absorption_of_a_small_sphere_in_water_um2_per_um3": {"400 to 700 nm": 6.8, "700 to 1350 nm": 1.4}, "mean_interband_ε2_from_800_to_2500_nm": 82}, "ground_state": {"method": "r²SCAN+rVV10", "program": "dft", "energy_above_hull_meV_per_atom": 61, "magnetic_order": "none"}, "notes_on_the_results": {"notes": ["The free electrons' plasma energy is 4.08 eV (3.5 across c and 5.0 along c). The plasmon is given for light polarised along c, where the crystal conducts best. That polarisation's ε₁ first rises through zero at 0.76 eV, but with an ε₂ of 61 that is too damped to count as a plasmon. The lowest zero that is sharp, or has little loss, is the plasmon at 16.90 eV. By axis, the lowest plasmons are: 5.94 eV (a zero at 0.34 eV is too damped) across c and none under 8 eV (a zero at 0.76 eV is too damped) along c.", "Up to 8 eV, the mean ε₂ of the transitions between bands has local peaks of 113 at 1.3 eV and 5.9 at 7.1 eV. For light polarised along c, the ε₂ of the transitions between bands is already over 1 at 0.3 eV, the lowest energy that is looked at, so no onset is given. A clear window, in which it stays under 1 just above the plasmon, is looked for only where the plasmon lies under 5 eV.", "The absorption of a small sphere of it in water has no strong, clear peak between 0.5 and 5 eV, but rises to 240 μm² per μm³ by 5 eV. The sphere's plasmon needs ε₁ near −3.5 and a small ε₂.", "From 5.94 eV to 6.55 eV, ε₁ is negative for one polarisation and positive for another, and that is the widest of several such stretches. But to count as hyperbolic it has to be larger in size than ε₂ in both, and no such range is 0.05 eV wide. Within that stretch it comes nearest at 6.11 eV, where ε is 1.0 + 3.1i across c and −0.99 + 3.0i along c."]}, "run_times": {"this_property": ["r²SCAN+rVV10 single point with independent-particle optics (10 atoms, 256 k-points, 128-point k-mesh for the optics, 149 bands, k·p interpolation between the k-points): 1.9 min on 4 vCPUs (AMD EPYC)."]}}